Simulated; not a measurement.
{"formula": "Zr6Co2Ga", "space_group": "Immm", "property": "relaxed structure and formation energy", "method": {"name": "r²SCAN", "program": "dft", "known_error": "On magnetic metals in our tests, it missed measured formation enthalpies by 0.08 eV per atom and volumes by 2% on average. Its competing phases and elements may have used any of our builds. Put on one zero, their energies agreed within 0.13 meV per atom in nine of ten, but about one magnetic run in fifty ended in another state."}, "notes": ["A learned potential took the relaxation's first steps, and DFT finished it. No distortion of lower symmetry was looked for, except any that an order of spins or orbitals brings, so the crystal may be unstable against one.", "The hull is built from a list of measured and predicted phases of these elements, in the same method. Most of those were relaxed by a learned potential and then loosely by DFT, which in a few left the potential's cell as it was.", "In our tests the cohesive energies of 22 transition metals missed by 0.4 eV per atom on average, and a compound carries its elements' errors in proportion.", "The states at the Fermi level are averaged over about 0.1 eV.", "A label such as Zr1 counts that element's sites, in the structure's order.", "The formation energy is relative to ω-Zr (lower in r²SCAN than its usual form), ferromagnetic fcc Co (lower in r²SCAN than its usual form) and α-Ga.", "Our list of phases has no other structure of this formula, so none was compared.", "r²SCAN puts the magnetic metals Cr, Fe and Co too low in energy beside many of their compounds, so one that has been made can seem unstable, most of all where that element is among its competing phases. In our tests, the formation energies of CoSb, Co₂P, Zr₂Co, HfCo₂, FeGe, FeSi and Cr₃Si lay about 0.1 to 0.2 eV per atom above measured ones, but those of Pt's alloys with Cr or Fe (CrPt₃, FePt, FePt₃ and Fe₃Pt) lay about as far below.", "r²SCAN can give a metal moments that are too large, or that the real one lacks, and can choose the wrong order."], "values": {"formation_energy_eV_per_atom": -0.213, "energy_above_hull_meV_per_atom": 104, "cohesive_energy_eV_per_atom": 5.37, "band_gap_eV": 0.0, "states_at_fermi_level_per_eV_per_atom": 0.8, "unenhanced_sommerfeld_coefficient_mJ_per_K2_per_mol_of_atoms": 1.89, "density_g_per_cm3": 6.94, "volume_Å3_per_atom": 19.55, "magnetic_order": "antiferromagnetic", "kind_of_order_is_decided_in_this_method": true, "net_moment_μB_per_formula_unit": 0.0, "dimensions_of_bonding": 3, "is_polar": false, "nearest_neighbours_Å": {"Co–Co": 2.52, "Zr–Co": 2.54, "Zr–Ga": 2.83}, "neighbours": {"Zr1": "2 Co at 2.58 and 2.90 Å, 2 Ga at 2.83 and 3.10 Å and 9 Zr at 3.12 to 3.42 Å", "Zr2": "3 Co (1 at 2.54 and 2 at 2.69 Å), 1 Ga at 3.07 Å and 10 Zr at 3.12 to 3.55 Å", "Zr3": "3 Co (2 at 2.63 and 1 at 2.89 Å), 2 Ga at 2.97 and 3.22 Å and 10 Zr at 3.13 to 3.55 Å", "Co1": "8 Zr (2 at 2.58, 4 at 2.69 and 2 at 2.89 Å), 1 Co at 2.66 Å and 1 Ga at 2.96 Å", "Co2": "1 Co at 2.52 Å and 8 Zr (2 at 2.54, 4 at 2.63 and 2 at 2.90 Å)", "Ga1": "12 Zr (4 at 3.07, 4 at 3.10 and 4 at 3.22 Å) [icosahedron]", "Ga2": "8 Zr (4 at 2.83 and 4 at 2.97 Å) and 2 Co at 2.96 Å"}, "lowest_mixture_of_other_formulas": [{"formula": "ZrCo", "space_group": "Pm-3m", "share_of_atoms": 0.444, "formation_energy_eV_per_atom": -0.318, "structure_is_from": "the Materials Project"}, {"formula": "Zr2Ga", "space_group": "I4/mcm", "share_of_atoms": 0.333, "formation_energy_eV_per_atom": -0.53, "structure_is_from": "the Materials Project"}, {"formula": "Zr", "share_of_atoms": 0.222}], "energy_above_that_mixture_meV_per_atom": 104}, "structure": {"cell": {"a": 8.462, "b": 8.583, "c": 9.688}, "sites": [["Zr", "8l", 0, 0.3009, 0.2329], ["Zr", "8m", 0.1948, 0, 0.1711], ["Zr", "8n", 0.2986, 0.3176, 0], ["Co", "4g", 0, 0.1552, 0], ["Co", "4i", 0, 0, 0.37], ["Ga", "2b", 0, 0.5, 0.5], ["Ga", "2d", 0.5, 0, 0.5]], "relaxed_in": "r²SCAN", "before_relaxation": {"source": "a calculated one from the Alexandria database", "space_group": "Immm", "cell": {"a": 8.44, "b": 8.581, "c": 9.759}, "sites": [["Zr", "8l", 0, 0.302, 0.2356], ["Zr", "8m", 0.1967, 0, 0.172], ["Zr", "8n", 0.2974, 0.3139, 0], ["Co", "4g", 0, 0.1538, 0], ["Co", "4i", 0, 0, 0.3722], ["Ga", "2b", 0, 0.5, 0.5], ["Ga", "2d", 0.5, 0, 0.5]]}}, "run_times": {"relaxation_and_ground_state": ["The learned potential PET-OMat, first guess at the structure, which DFT may not use (18 atoms): 6 s on 4 vCPUs (AMD EPYC).", "r²SCAN single point, 2 runs (18 atoms): 38 s (96 k-points, light settings) and 79 s (3×3×3 k-mesh, spin-polarised) on 4 vCPUs (Intel Xeon).", "r²SCAN single point, 13 runs: from 13 s (18 atoms, 128 k-points, spin-polarised, light settings) to 13 min (72 atoms, 32 k-points, spin-polarised, light settings) on 16 vCPUs, summing to 28 min.", "r²SCAN relaxation, 3 runs (18 atoms): from 30 s (108 k-points, 6 steps) to 4.4 min (108 k-points, spin-polarised, 7 steps) on 16 vCPUs, summing to 5.8 min.", "r²SCAN single point (36 atoms, 64 k-points, spin-polarised, light settings): 2.1 min on 16 vCPUs (Intel Xeon).", "r²SCAN single point with band energies (18 atoms, 256 k-points, bands at 153 k-points, spin-polarised): 5.6 min on 16 vCPUs (Intel Xeon).", "Together these used 11 vCPU-hours."]}}